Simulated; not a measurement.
{"formula": "KBiP4O12", "space_group": "P2_1", "property": "spin–orbit splittings at the band edges", "method": {"name": "r²SCAN with spin–orbit coupling", "program": "dft", "known_error": "In our tests on 11 semiconductors with no atom heavier than tellurium, r²SCAN's split-off energies were typically 5% under the measured ones (in Carrier and Wei, arXiv:cond-mat/0403409), while its gaps are usually too narrow, and its spin splittings have had only one test against measurement (Sakano et al., arXiv:1205.3005)."}, "notes": ["The bands, and so the gap, were made self-consistent with spin–orbit coupling, with no atom moved.", "Coordinates of k are in the reciprocal axes of the conventional cell.", "The remaining notes are on the crystal's structure and ground state.", "With spin–orbit coupling a gap in r²SCAN is usually too narrow, so it needn't be nearer the real one than the gap without."], "structure": {"cell": {"a": 7.272, "b": 8.462, "c": 7.969, "beta": 91.81}, "sites": [["K", "2a", 0.2334, 0.0031, 0.2801], ["Bi", "2a", 0.2634, 0.3167, 0.7573], ["P", "2a", 0.0653, 0.9461, 0.9012], ["P", "2a", 0.1177, 0.5767, 0.4003], ["P", "2a", 0.4015, 0.7458, 0.899], ["P", "2a", 0.4987, 0.4718, 0.3775], ["O", "2a", 0.034, 0.7313, 0.3503], ["O", "2a", 0.0396, 0.4402, 0.2777], ["O", "2a", 0.0681, 0.4162, 0.9644], ["O", "2a", 0.1042, 0.5219, 0.5763], ["O", "2a", 0.1828, 0.0891, 0.9281], ["O", "2a", 0.189, 0.7923, 0.8768], ["O", "2a", 0.3272, 0.5862, 0.3482], ["O", "2a", 0.3312, 0.0712, 0.6129], ["O", "2a", 0.4243, 0.5887, 0.8198], ["O", "2a", 0.4604, 0.7718, 0.0784], ["O", "2a", 0.4708, 0.3645, 0.5227], ["O", "2a", 0.4886, 0.3765, 0.2049]], "relaxed_in": "r²SCAN", "starting_structure": "a calculated one from the Materials Cloud three-dimensional crystals database, as copied in the data set Massive Atomic Diversity"}, "values": {"r²SCAN_gap_without_the_coupling_eV": 5.68, "r²SCAN_gap_with_the_coupling_eV": 4.36, "valence_top_at": "near k = (0.33, 0, 0.08)", "conduction_bottom_at": "near k = (0.08, 0, 0.33)", "valence_spin_splitting_meV": 6, "conduction_spin_splitting_meV": 200, "conduction_spin_splitting_coefficient_α_eV_Å": 0.83}, "ground_state": {"method": "r²SCAN", "program": "dft", "energy_above_hull_meV_per_atom": 0, "magnetic_order": "none"}, "notes_on_the_results": {"notes": ["Without the coupling, neither edge is a threefold level that lies clear of the other bands, so no split-off energy is given.", "Spins at the valence edge: the band's two branches lie 5.7 meV apart. The edge lies 0.156 Å⁻¹ from the zone-boundary point k = (0.5, 0, 0), where time reversal makes them meet, and 9.1 meV higher than the band there. That is more than the splitting, so the edge has been moved by something else, and no linear coefficient describes it.", "Spins at the conduction edge: the band's two branches lie 197 meV apart. The edge lies 0.148 Å⁻¹ from the zone-boundary point k = (0, 0, 0.5), where time reversal makes them meet, and 65 meV lower than the band there. Near that point they part by 2αk, with a linear coefficient α of 0.83 eV Å roughly along [2 0 −3], 0.09 along [0 1 0], and next to nothing at right angles to both. The spins keep mostly to one axis, roughly along [3 0 1]. Their component along it makes up 100% of their squared length, with each direction of k weighted by its splitting squared. Rashba's pattern makes up 43% of the spins' squared length, with the same weights.", "The remaining notes are on the crystal's structure and ground state.", "Without spin–orbit coupling, a wide gap in r²SCAN of an oxide of Bi is typically within about 10% of the measured edge of absorption."]}, "run_times": {"this_property": ["r²SCAN+SOC single point with band energies (36 atoms, 24 k-points, with a search for the band edges over many further k-points): 2.4 min on 16 vCPUs (AMD EPYC)."]}}